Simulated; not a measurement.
{"formula": "Sr3Ta4O12F2", "space_group": "R-3m", "property": "Bader charges", "method": {"name": "r²SCAN, with Bader's analysis of the density", "program": "our DFT code", "known_error": "In our tests on over 100 crystals, our DFT code's and VASP's mean charges of an element differed by 0.01 e in the median, and by about 0.3 e at most, in perchlorates, where our DFT code's match a calculation with all the electrons."}, "notes": ["A Bader charge is not an oxidation state: in a salt it's usually smaller, and in an alloy it also counts how the atoms share the space.", "Our own script averages the atoms' charges, and gives any maximum of the density on a bond between two like atoms of a non-metal or metalloid to those atoms.", "The values leave out spin–orbit coupling.", "The remaining notes are on the crystal's structure and ground state.", "In a wide-gap oxide of Ti, V, Nb, Ta, Mo or W, the gap in r²SCAN is typically 0 to 15% below the measured edge of absorption, by our tests."], "values": {"mean_charges_e": {"Sr": 1.67, "Ta": 3.06, "O": -1.3, "F": -0.83}, "mean_basin_volumes_Å3": {"Sr": 16.2, "Ta": 9.0, "O": 14.5, "F": 16.7}}, "structure": {"cell": {"a": 7.529, "c": 18.01}, "sites": [["Sr", "9d", 0.5, 0, 0.5], ["Ta", "3b", 0, 0, 0.5], ["Ta", "9e", 0.5, 0, 0], ["O", "18h", 0.121, 0.879, 0.6892], ["O", "18h", 0.1277, 0.8723, 0.4404], ["F", "6c", 0, 0, 0.1238]], "relaxed_in": "r²SCAN", "starting_structure": "a calculated one from the Materials Project"}, "ground_state": {"method": "r²SCAN", "program": "our DFT code", "energy_above_hull_meV_per_atom": 23, "magnetic_order": "none"}, "run_times": {"this_property": ["Our DFT code, r²SCAN single point with Bader charges (21 atoms, 5×5×5 k-mesh): 28 s on 4 vCPUs (AMD EPYC)."]}}